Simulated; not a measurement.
{"formula": "Cs2RbHoF6", "space_group": "P2_1/c", "property": "refractive index and optical absorption", "method": {"name": "r²SCAN by independent particles, moved to HSE06's gap, without excitons, local fields, phonons or spin–orbit coupling", "program": "our DFT code", "known_error": "We have no test with 4f electrons held in the core, and in our tests on 54 other crystals with direct gaps over 1.2 eV, it missed the refractive index measured below the gap by 3% on average."}, "notes": ["The 4f electrons of Ho are held in the core, so every transition from or to them is missing, and the real crystal can absorb light below these onsets.", "The onsets rest on HSE06's gap, which is too narrow in such halides, and leave out excitons, which lower a real edge and so take back part of that error. In our tests on five, that gap lay from 1.5 eV under the measured edge of absorption to 0.3 above it.", "The remaining notes are on the crystal's structure and ground state.", "Ho is calculated as trivalent, with its 4f electrons held in the core, so their moment and levels are left out. Its PAW file is pslibrary's, regenerated with an added f projector that was set by agreement with VASP.", "The gap in r²SCAN is usually too narrow, but the 4f levels that are left out, above all Pr's and Tb's, can really lie inside a wide gap, and make the real one narrower still."], "caution": "The crystal's structure or ground state is in some doubt; see the notes after the results.", "values": {"refractive_index_at_long_wavelengths": 1.47, "electronic_permittivity": 2.15, "refractive_index_at_589_nm": 1.47, "birefringence_at_long_wavelengths": 0.001, "birefringence_at_589_nm": 0.001, "abbe_number": 89, "onset_of_direct_absorption_at_1_per_μm_eV": 8.62, "onset_above_band_gap_eV": 0.1, "onset_of_direct_absorption_at_10_per_μm_eV": 9.61, "direct_absorption_at_589_nm_per_μm": 0, "efficiency_of_an_ideal_solar_cell_0.5_μm_thick_by_direct_absorption_percent": 0.0}, "structure": {"cell": {"a": 6.793, "b": 6.802, "c": 11.712, "beta": 125.14}, "sites": [["Cs", "4e", 0.2565, 0.0269, 0.7502], ["Rb", "2a", 0, 0, 0], ["Ho", "2d", 0.5, 0, 0.5], ["F", "4e", 0.2121, 0.0213, 0.2806], ["F", "4e", 0.2845, 0.6919, 0.0334], ["F", "4e", 0.3532, 0.2492, 0.0405]], "relaxed_in": "r²SCAN", "starting_structure": "a calculated one from the Alexandria database"}, "ground_state": {"method": "r²SCAN", "program": "our DFT code", "energy_above_hull_meV_per_atom": 0, "magnetic_order_without_4f_moments": "none"}, "notes_on_the_results": {"notes": ["Every transition is moved up by 1.23 eV, which makes the least direct gap 8.57 eV, as in HSE06. The band gap in HSE06 is 8.52 eV, and without phonons nothing is absorbed between the two.", "The transition across r²SCAN's least direct gap, at Γ, is weak: its Kane energy 2|p|²/m is 0.51 eV, as a mean over polarisations. That is summed over the 3 transitions within about 0.03 eV of the lowest. The first transition at that point whose mean Kane energy is 1 eV or more lies 0.05 eV higher.", "The polarisations' onsets lie close together: their spread, from where one reaches 1 per μm to where all do, is 0.01 eV.", "Up to 16 eV, the mean ε₂, smoothed by 0.1 eV, has peaks of 3.0 at 11.3 eV and 5.1 at 15.1 eV.", "The remaining notes are on the crystal's structure and ground state.", "Learned potentials relaxed some other structures of this formula and put them higher, and DFT didn't calculate them, so one may still be lower."]}, "run_times": {"this_property": ["Our DFT code, HSE06 single point with band energies (20 atoms, 18 k-points, bands at 6 k-points): 3.2 min on 16 vCPUs (Intel Xeon).", "Our DFT code, r²SCAN single point with independent-particle optics (20 atoms, 36 k-points, 18-point k-mesh for the optics, 186 bands, k·p interpolation between the k-points): 2.0 min on 4 vCPUs (Intel Xeon).", "Our DFT code, r²SCAN single point with independent-particle optics (20 atoms, 36 k-points, 1 k-point for the optics, 69 empty bands): 33 s on 4 vCPUs (Intel Xeon).", "Together these used 61 vCPU-minutes."]}}